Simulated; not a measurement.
{"formula": "BaSrCuGa", "space_group": "R3m", "property": "optical response and colour of a metal", "method": {"name": "r²SCAN+rVV10", "program": "dft", "known_error": "In our tests on 21 metals, its reflectance near 633 nm missed the measured one by 4 percentage points in the median, but by 19 to 28 in copper, TiN and AuAl₂, and in an earlier test by 38 in VN."}, "notes": ["The spectrum is that of independent particles, without local fields or spin–orbit coupling. The free electrons' damping isn't calculated, but taken as 0.1 eV. The transitions between bands are smeared by 0.1 eV, and their lifetimes, which would smooth peaks and dips, are left out.", "A reflectance is a flat surface's at normal incidence, and the colour is that of its mirror reflection in daylight. They and ε are means over polarisations. The film is free-standing and has that mean ε, and the sunlight is AM1.5G. The sphere is far smaller than the wavelength, and a value for a range is a mean over photon energy.", "r²SCAN+rVV10 puts the filled d bands of Cu too high, so any transitions from them begin too low, in a true metal by some tenths of an eV. These are the figures of the magnetic order that is given, and can change much with that order. The plasma energy and colour can be far off if the moments are false. Local fields would change ε most for light polarised perpendicular to its layers.", "The lowest plasmon is taken as the first energy at which ε₁ rises through zero with an ε₂ under 2, or under 5 if that zero is sharp. The strongest peak of energy loss can lie far higher. Over 8 eV ε₁ often grazes zero, so the plasmon can be many eV wide, and another zero could have counted. Its energy hasn't been tested against measurement."], "caution": "The crystal's structure or ground state is in some doubt; see the notes after the results.", "structure": {"cell": {"a": 4.406, "c": 24.833}, "sites": [["Ba", "3a", 0, 0, 0], ["Sr", "3a", 0, 0, 0.1689], ["Cu", "3a", 0, 0, 0.4221], ["Ga", "3a", 0, 0, 0.7552]], "relaxed_in": "r²SCAN+rVV10", "starting_structure": "a calculated one from the Alexandria database"}, "values": {"unscreened_plasma_energy_of_free_electrons_eV": 2.56, "least_unscreened_plasma_energy_over_polarisations_eV": 1.88, "polarisation_of_plasmon_and_onset": "across c", "lowest_plasmon_eV": 9.1, "interband_onset_eV": null, "reflectance_percent": {"450 nm": 56, "550 nm": 65, "633 nm": 64, "650 nm": 65}, "permittivity_at_633_nm": {"ε1": -8.8, "ε2": 9.1}, "interband_ε2": {"0.5 eV": 46, "0.75 eV": 41, "1 eV": 42, "1.25 eV": 29, "1.5 eV": 18, "2 eV": 8.6, "3 eV": 2.9, "5 eV": 3.0}, "plasmonic_quality_−ε1/ε2_at_633_nm": 0.97, "colour_CIELAB": {"L*": 84, "a*": -3, "b*": 8, "C*": 8}, "sunlight_absorbed_by_an_opaque_piece_percent": 37, "daylight_through_a_10_nm_film_percent": 49, "width_of_hyperbolic_range_eV": 0.0, "absorption_of_a_small_sphere_in_water_um2_per_um3": {"400 to 700 nm": 50, "700 to 1350 nm": 5.9}, "mean_interband_ε2_from_800_to_2500_nm": 35}, "ground_state": {"method": "r²SCAN+rVV10", "program": "dft", "energy_above_hull_meV_per_atom": 33, "magnetic_order": "ferromagnetic", "kind_of_order_is_decided_in_this_method": false}, "notes_on_the_results": {"notes": ["The free electrons' plasma energy is 2.56 eV (2.8 across c and 1.9 along c). The plasmon is given for light polarised across c, where the crystal conducts best. That polarisation's ε₁ first rises through zero at 0.50 eV, but with an ε₂ of 54 that is too damped to count as a plasmon. The lowest zero that is sharp, or has little loss, is the plasmon at 9.10 eV.", "Up to 8 eV, the mean ε₂ of the transitions between bands has a local peak of 4.9 at 3.8 eV. For light polarised across c, the ε₂ of the transitions between bands is already over 1 at 0.3 eV, the lowest energy that is looked at, so no onset is given. A clear window, in which it stays under 1 just above the plasmon, is looked for only where the plasmon lies under 5 eV.", "At 633 nm, by axis, ε is −11 + 10i across c and −3.5 + 6.6i along c. Depending on the polarisation, it reflects 71% across c and 50% along c, a contrast of 21 points.", "Between 0.5 and 5 eV, a small sphere of it in water absorbs with its most prominent peak at 2.85 eV, where its cross-section for each volume is 108 μm² per μm³ and ε is −3.4 + 2.2i for the polarisation that absorbs most. The sphere's plasmon needs ε₁ near −3.5 and a small ε₂.", "From 2.77 eV to 3.36 eV, ε₁ is negative for one polarisation and positive for another, and that is the widest of several such stretches. But to count as hyperbolic it has to be larger in size than ε₂ in both, and no such range is 0.05 eV wide. Within that stretch it comes nearest at 3.25 eV, where ε is −0.74 + 2.2i across c and 1.4 + 3.9i along c.", "The remaining notes are on the crystal's structure and ground state.", "The magnetic order is undecided, since no order with opposed spins was tried. DFT often gives a metal weak moments that the real one lacks, so this one's may not be real."]}, "run_times": {"this_property": ["r²SCAN+rVV10 single point with independent-particle optics (4 atoms, 1,728 k-points, 75 bands, k·p interpolation between the k-points, spin-polarised): 77 s on 16 vCPUs (AMD EPYC)."]}}